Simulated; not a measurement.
{"formula": "La3Sn7", "space_group": "Cmmm", "property": "Mössbauer parameters", "of": {"nucleus": "119Sn"}, "method": {"name": "r²SCAN", "program": "dft", "known_error": "In our tests its isomer shifts missed 27 measured ones by 0.12 mm/s on average, and its splittings were typically a quarter off, and too large for tin(II)."}, "notes": ["The parameters are for atoms at rest. The splitting has the sign of eQVzz, for the excited nucleus's tabulated quadrupole moment Q of −132 mb (Stone, IAEA, INDC(NDS)-0833, 2021). A site's number counts its element's sites in the structure's order.", "The isomer shift is against CaSnO₃ or SnO₂, from the density at the nucleus by a straight line that is fitted to measured shifts. How well it ranks similar crystals hasn't been tested.", "Spin–orbit coupling is left out, which can move the gradients at and beside Sn. In our tests it moved some heavy elements' by next to nothing, and Bi's in Bi₂Se₃ by over half."], "values": {"sites": {"Sn1": {"isomer_shift_mm_per_s": 2.59, "quadrupole_splitting_mm_per_s": -1.57, "Vzz_1e21_V_per_m2": 18.9, "asymmetry": 0.01, "Vzz_axis": "along b"}, "Sn2": {"isomer_shift_mm_per_s": 2.36, "quadrupole_splitting_mm_per_s": -1.67, "Vzz_1e21_V_per_m2": 19.0, "asymmetry": 0.6, "Vzz_axis": "along c"}, "Sn3": {"isomer_shift_mm_per_s": 2.37, "quadrupole_splitting_mm_per_s": -1.49, "Vzz_1e21_V_per_m2": 17.1, "asymmetry": 0.58, "Vzz_axis": "along a"}, "Sn4": {"isomer_shift_mm_per_s": 2.21, "quadrupole_splitting_mm_per_s": 1.58, "Vzz_1e21_V_per_m2": -18.0, "asymmetry": 0.63, "Vzz_axis": "along c"}}, "mean_isomer_shift_mm_per_s": 2.35}, "structure": {"cell": {"a": 4.581, "b": 26.848, "c": 4.693}, "sites": [["La", "2a", 0, 0, 0], ["La", "4i", 0, 0.1831, 0], ["Sn", "2c", 0.5, 0, 0.5], ["Sn", "4i", 0, 0.4072, 0], ["Sn", "4j", 0, 0.0939, 0.5], ["Sn", "4j", 0, 0.2858, 0.5]], "relaxed_in": "r²SCAN", "starting_structure": "a measured one from the Crystallography Open Database"}, "ground_state": {"method": "r²SCAN", "program": "dft", "energy_above_hull_meV_per_atom": 1, "magnetic_order": "none"}, "notes_on_the_results": {"notes": ["By Löwdin's projections, Sn1's valence shell holds 1.52 s and 2.42 p electrons, of which the p orbital along the axis of Vzz holds 0.68 electrons, and the two across it 0.87 each on average; Sn2's valence shell holds 1.49 s and 2.55 p electrons, of which the p orbital along the axis of Vzz holds 0.72 electrons, and the two across it 0.91 each on average; Sn4's valence shell holds 1.45 s and 2.73 p electrons, of which the p orbital along the axis of Vzz holds 1.08 electrons, and the two across it 0.83 each on average. These counts move charge from anions to cations, so they compare only between sites with like neighbours, and to about 0.03 electron. They can explain a change of tens of percent in a gradient, but no smaller one. In a few test crystals an s electron was worth about +3.6 mm/s of shift, and a p electron −0.4."]}, "run_times": {"this_property": ["r²SCAN single point with electric field gradients, 2 runs (10 atoms): 8 s (630 k-points) and 34 s (1,440 k-points) on 16 vCPUs.", "r²SCAN single point (10 atoms, 432 k-points): 17 s on 16 vCPUs (Intel Xeon).", "Together these used 16 vCPU-minutes."]}}